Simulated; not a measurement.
{"formula": "ScAlCO", "space_group": "P6_3mc", "property": "infrared spectrum", "method": {"name": "r²SCAN, from the harmonic vibrations at Γ and the Born charges", "program": "dft", "known_error": "In our tests of r²SCAN on 200 measured infrared and Raman lines of 41 crystals, half of the frequencies were within 1.6% and nine in ten within 7%, soft ones worst, but no intensity was compared with a measurement."}, "notes": ["By symmetry, the optical modes are 4E2, seen in Raman spectra alone; 3A1 + 3E1, seen in both Raman and infrared spectra; and 4B1, seen in neither.", "The lines are at their harmonic, transverse frequencies. Stability away from Γ wasn't calculated. Only some are described one by one, mostly the strongest. Intensities are areas, averaged over directions and for a mole of the formula as it's written. A relative one has the largest as 100, and is null where symmetry forbids the line. Brackets give the direction of the field that is absorbed. Only the main shares of the kinetic energy are given. A line with no motion named may still stretch bonds.", "The remaining notes are on the crystal's structure and ground state.", "The gap in r²SCAN is typically 20 to 30% too narrow, by our tests."], "values": {"infrared_active_lines": 6, "strongest_line_cm-1": 600, "its_intensity_km_per_mol": 2639, "total_intensity_km_per_mol": 6163, "highest_polar_longitudinal_frequency_cm-1": 826, "lines": [{"frequency_cm-1": 128, "symmetry": "E2", "relative_intensity": null, "raman_active": true, "kinetic_energy": "Sc 68%, Al 16%"}, {"frequency_cm-1": 238, "symmetry": "E1 (⊥ c)", "relative_intensity": 18, "raman_active": true, "kinetic_energy": "Sc 47%, Al 43%"}, {"frequency_cm-1": 349, "symmetry": "E1 (⊥ c)", "relative_intensity": 50, "raman_active": true, "kinetic_energy": "O 83%", "motion": "turns AlO groups"}, {"frequency_cm-1": 411, "symmetry": "A1 (∥ c)", "relative_intensity": 30, "raman_active": true, "kinetic_energy": "Sc 52%, C 21%, O 19%"}, {"frequency_cm-1": 600, "symmetry": "E1 (⊥ c)", "relative_intensity": 100, "raman_active": true, "kinetic_energy": "C 77%, Al 21%", "motion": "stretches Al–C"}, {"frequency_cm-1": 614, "symmetry": "A1 (∥ c)", "relative_intensity": 24, "raman_active": true, "kinetic_energy": "Al 53%, C 44%"}, {"frequency_cm-1": 694, "symmetry": "A1 (∥ c)", "relative_intensity": 12, "raman_active": true, "kinetic_energy": "O 64%, C 23%", "motion": "stretches Al–O"}, {"frequency_cm-1": 829, "symmetry": "B1", "relative_intensity": null, "raman_active": false, "kinetic_energy": "O 56%, Al 34%", "motion": "stretches Al–O"}], "all_absorbing_lines_cm-1": [238, 349, 411, 600, 614, 694], "their_relative_intensities": [18, 50, 30, 100, 24, 12]}, "structure": {"cell": {"a": 3.244, "c": 10.176}, "sites": [["Sc", "2b", "1/3", "2/3", 0], ["Al", "2a", 0, 0, 0.2167], ["C", "2b", "1/3", "2/3", 0.6381], ["O", "2a", 0, 0, 0.3932]], "relaxed_in": "r²SCAN", "starting_structure": "a calculated one from the Materials Project"}, "ground_state": {"method": "r²SCAN", "program": "dft", "energy_above_hull_meV_per_atom": 0, "magnetic_order": "none"}, "notes_on_the_results": {"notes": ["The Born charges, as means over directions and each element's atoms, are 3.77 for Sc, 2.52 for Al, −3.41 for C and −2.89 for O."]}, "run_times": {"this_property": ["r²SCAN DFPT Γ-point phonons, permittivity and Born charges with their ground state (8 atoms, 243 k-points, 400-point k-mesh for the field's response in a reduced basis): 1.9 min on 16 vCPUs (Intel Xeon)."]}}